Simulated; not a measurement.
{"property": "capture of carriers at a defect's level", "host": "β-Si₃N₄", "formula": "Si3N4", "space_group": "P6_3/m", "defect": "Hf on a site of Si next to Mg on a site of Si", "symbol": "Hf_Si–Mg_Si", "level": "(-1/-2)", "series": ["Capture at the levels of Hf_Si–Mg_Si in β-Si₃N₄", "Capture at the (-1/-2) level of Hf_Si in β-Si₃N₄, alone and with a neighbouring defect", "Capture at the (-1/-2) level of Mg_Si in β-Si₃N₄, alone and with a neighbouring defect"], "method": "Every value is calculated by DFT, and not measured, in our plane-wave PAW DFT code. Each is under its method's name: the screened hybrid HSE06; DD-r²SCAN, which is r²SCAN with a share of 1/ε∞ = 0.248 of unscreened exact exchange; the middle-range hybrid HISS; or plain r²SCAN, whose gap is too narrow. The cell has 168 sites, on r²SCAN's lattice, with one mean-value k-point and smooth cutoffs centred on 480 eV (HSE06 and HISS) and 510 eV (DD-r²SCAN and r²SCAN). Each charge's start came from a search of many sites, shapes and spins in r²SCAN and HSE06, on an earlier build. HSE06 relaxed those starts. To find two states that a downhill path joins, one charge's structure is then given the other charge and relaxed. Each method relaxed both states at those spins, and followed each along the line through the minima, with closed shells kept unpolarised. Lower electronic states were searched for at both minima's structures, and not at the other points. The points take a looser SCF tolerance than the default, which moved a test's energy by under 0.2 meV. Where the carrier leaves its orbital on the defect, the difference of the two curves is extended as a straight line. Levels have Kumagai and Oba's correction (Phys. Rev. B 89, 195205), and count from that method's own band edges. The ions beyond the cell are added, as a second vibration that a point charge displaces, to the relaxation energies, Huang–Rhys factors, light, barriers and cross-sections. Cross-sections follow Alkauskas, Yan and Van de Walle (Phys. Rev. B 90, 075202), on each method's anharmonic curves. All take HSE06's electron–phonon coupling with the bands within 26 meV of the edge, uncorrected for the cell's charge, and a point charge's Sommerfeld factor at HSE06's harmonic mean mass. That analysis is by our own code. There is no spin–orbit coupling, dispersion term, vibrational entropy or narrowing of the gap by vibrations.", "lab_check": {"result": "This kind missed most of the marks that were set before it was compared with measurements. Only its levels passed. The figures are HSE06's, mostly for Si, Ge and GaN, and no gate oxide or silicon nitride was checked.", "levels": "Passed in HSE06 and DD-r²SCAN, and missed in the other two. 55 of 57 were found, and missed by 0.13 eV on average (10% of the gap), and by up to 0.67. DD-r²SCAN's missed by 0.13, HISS's by 0.18 and r²SCAN's by 0.28. Differences within a host missed by 0.14 eV, which is 90% of their mean size, though those over 0.2 eV had the right sign in 93% of pairs. The only three in oxides (Ga₂O₃ and ZnO) were all about 0.4 eV too shallow (34 to 71% of their depth). HSE06's gaps of GaN and AlN are 8% too narrow, and the other hybrids' 5 to 16% too wide. Oxides' gaps may be further off.", "relaxation_energies": "Missed. 20 were too large by 0.17 eV on average (53% of the measured mean), as an offset and not a factor, and the other hybrids' were larger still. In GaN about 0.07 eV of that comes from how the measured ones are defined. Changes within a host were good to 28%, and those over 0.1 eV had the right sign in 96% of pairs. Ten phonon energies were 37% too low, largely as they leave out the ions beyond the cell.", "light": "Missed. All 16 energies were too low, by 0.45 eV on average (17%; DD-r²SCAN's missed by 12% and HISS's by 11%) and by up to 1.3 in ZnO, though changes over 0.2 eV within a host all had the right sign. Ten widths in GaN were within 11% on average, but their order was unreliable.", "cross_sections": "Missed badly. 30 of 44 got a value. The 16 that release under three times their relaxation energy were off by a median factor of 10, and by up to 10⁵. The other 14 were off by a median factor of about 6,000, and by up to 10¹⁰ or more, nearly all too low, as were all 7 at attractive centres.", "barriers": "Missed. The cross-sections' own had a value for only 11, which missed by 0.02 eV on average, or as much as their size. Of the 16 classical barriers on the curves, 8 were under 0.1 eV, and the rest were 0.12 to 2.3 eV. So a high barrier or a small cross-section here doesn't show that the real capture is slow."}, "known_error": "A random sample, of 69 levels of 25 defects, was repeated in HSE06 in a cell about twice as large, at one k-point. In gaps over 2 eV the levels moved by 0.3% of the gap on average, the relaxation energies by 1.5% of their mean and the barriers by 5% of theirs. In narrower gaps those were 1.3%, 7% and 27%, the last mostly in a few cases. Cross-sections typically moved under twofold, but at worst by over 10⁵ (in Ge). By the later, fuller set of those repeats, about one in nine distances between the minima, and one in seven Huang–Rhys factors, moved by 10% or more. Searching 26 crossings in all coordinates changed their barriers by about 20% of their mean, and lowered 5 by over 0.1 eV. In a small cell, VASP's HSE06 repeated 172 sums of the two relaxation energies to 0.3% of their mean in the wider gaps, and to 0.5% in the narrower. In one more it ended in another electronic state, and was 55% higher. A barrier that rests on an extended curve is rough. Searching 61 defects again, with three times the random moves, found a lower state at 7 of their 183 stable charges (4%).", "definitions": "Q is the mass-weighted distance along the straight line from the higher charge's minimum (x = 0) to the lower's (x = 1). A charge's relaxation energy is its energy at the other's structure above its own minimum. Its phonon energy is from the cell's curvature along Q about that minimum, and its Huang–Rhys factor counts the phonons in its relaxation. A barrier on the curves is the least classical energy at which the two states meet, with the carrier at its band's edge. Tunnelling or a crossing off the line can make a real activation energy far lower, and a repulsive centre's field adds to it. Marcus's is (released − λ)²/4λ, for the mean relaxation energy λ, where the two are within twofold. A capture is inverted if it releases more than the final charge's relaxation energy. Light's energies are vertical ones, between the level and that band's edge. They're given where they lie in the gap and both charges keep the carrier on the defect, and don't show that it glows. A width is at half height, for a Gaussian. It takes one vibration along the line for all those in the cell, and so is narrower than they would give wherever soft and stiff ones both take part. A cross-section is for direct capture by many phonons alone, into one final structure, and is the coefficient over √(3kT/m), with the density-of-states mass. It leaves out capture through excited or hydrogen-like states, other vibrations, Auger capture and light, so a real one can be far larger. The carrier is taken to be in its band, though many oxides trap holes by themselves. A host's atom between the sites, with an empty site beside it, has sometimes just swung aside by about 1 Å, with its bonds whole. A small v is a vacancy.", "band_gap_eV": {"HSE06": 5.77, "DD-r²SCAN": 6.95, "HISS": 6.62, "r²SCAN": 4.99}, "level_above_valence_band_eV": {"HSE06": 1.54, "DD-r²SCAN": 2.12, "HISS": 2.02, "r²SCAN": 1.02}, "distance_between_the_minima_u½Å": {"HSE06": 1.46, "DD-r²SCAN": 1.46, "HISS": 1.46, "r²SCAN": 1.39}, "longest_move_of_an_atom_Å": {"HSE06": 0.12, "DD-r²SCAN": 0.12, "HISS": 0.13, "r²SCAN": 0.11}, "part_of_each_relaxation_energy_from_ions_beyond_the_cell_eV": 0.21, "states": [{"charge": -1, "net_spin_μB": 1, "structure_in_HSE06": "One Hf lies on a 4-fold site of Si, with 5 N at 1.98 to 2.64 Å. One Mg lies on a 4-fold site of Si, with 4 N at 1.90 to 2.01 Å. Those two atoms are 3.09 Å apart.", "relaxation_is_a_rough_one_from_an_extended_curve_in": "r²SCAN", "relaxation_energy_eV": {"HSE06": 0.75, "DD-r²SCAN": 0.85, "HISS": 0.9, "r²SCAN": 0.58}, "phonon_energy_meV": {"HSE06": 47, "DD-r²SCAN": 50, "HISS": 51, "r²SCAN": 43}, "Huang_Rhys_factor": {"HSE06": 13.0, "DD-r²SCAN": 14.0, "HISS": 15.0, "r²SCAN": 10.0}}, {"charge": -2, "net_spin_μB": 0, "structure_in_HSE06": "One Hf lies on a 4-fold site of Si, with 5 N at 1.89 to 2.72 Å. One Mg lies on a 4-fold site of Si, with 4 N at 1.92 to 1.98 Å. Those two atoms are 3.03 Å apart.", "relaxation_energy_eV": {"HSE06": 0.86, "DD-r²SCAN": 0.93, "HISS": 0.97, "r²SCAN": 0.75}, "phonon_energy_meV": {"HSE06": 52, "DD-r²SCAN": 55, "HISS": 57, "r²SCAN": 50}, "Huang_Rhys_factor": {"HSE06": 14.0, "DD-r²SCAN": 15.0, "HISS": 15.0, "r²SCAN": 13.0}}], "electron_capture": {"reaction": "Hf_Si–Mg_Si(-1) + e⁻ → Hf_Si–Mg_Si(-2)", "centre": "repulsive", "energy_released_eV": {"HSE06": 4.23, "DD-r²SCAN": 4.83, "HISS": 4.61, "r²SCAN": 3.97}, "barrier_on_the_curves_eV": {"HSE06": "over 2.5", "DD-r²SCAN": "over 2.5", "HISS": "over 2.5", "r²SCAN": "over 2.5"}, "Marcus's_barrier_eV": {"HSE06": "over 2.5", "DD-r²SCAN": "over 2.5", "HISS": "over 2.5", "r²SCAN": "over 2.5"}, "emitted_light_eV": {"HSE06": 3.37, "DD-r²SCAN": 3.9, "HISS": 3.64, "r²SCAN": 3.22}, "its_width_at_0_K_eV": {"HSE06": 0.58, "DD-r²SCAN": 0.6, "HISS": 0.62, "r²SCAN": 0.55}, "absorbed_light_that_frees_the_carrier_eV": {"HSE06": 4.98, "DD-r²SCAN": 5.68, "HISS": 5.51}, "doubts_on_the_cross_section": "In HSE06 the capture releases over three times its relaxation energy, where one vibration gives far too little, and other routes usually take over.", "direct_multiphonon_cross_section_at_300_K_cm²": {"HSE06": "under 1e-24", "DD-r²SCAN": "under 1e-24", "HISS": "under 1e-24", "r²SCAN": "under 1e-24"}, "in_HSE06": {"coupling_eV_per_u½Å": 0.0014, "coupling_taken_at": "Hf_Si–Mg_Si(-2)", "Sommerfeld_factor_at_300_K": 0.0019}}, "hole_capture": {"reaction": "Hf_Si–Mg_Si(-2) + h⁺ → Hf_Si–Mg_Si(-1)", "centre": "attractive", "energy_released_eV": {"HSE06": 1.54, "DD-r²SCAN": 2.12, "HISS": 2.02, "r²SCAN": 1.02}, "barrier_rests_on_an_extended_curve_in": "HSE06, DD-r²SCAN, HISS and r²SCAN", "Marcus's_barrier_eV": {"HSE06": 0.17, "DD-r²SCAN": 0.42, "HISS": 0.31, "r²SCAN": 0.05}, "emitted_light_eV": {"HSE06": 0.78, "DD-r²SCAN": 1.27, "HISS": 1.11}, "its_width_at_0_K_eV": {"HSE06": 0.52, "DD-r²SCAN": 0.56, "HISS": 0.58}, "absorbed_light_that_frees_the_carrier_eV": {"HSE06": 2.4, "DD-r²SCAN": 3.05, "HISS": 2.99, "r²SCAN": 1.77}, "doubts_on_the_cross_section": "An attractive centre often captures much faster through its hydrogen-like states. A value over 4.2e-14 cm² passes what s-wave scattering allows at 300 K, so it only shows that the capture is very fast.", "direct_multiphonon_cross_section_at_300_K_cm²": {"HSE06": 4.9e-15, "DD-r²SCAN": 3.8e-17, "HISS": 3.7e-16, "r²SCAN": 5.1e-14}, "its_range_among_the_hybrids_in_decades": 2.1, "in_HSE06": {"coupling_eV_per_u½Å": 0.035, "coupling_taken_at": "Hf_Si–Mg_Si(-1)", "Sommerfeld_factor_at_300_K": 41.0, "coefficient_at_300_K_cm³_per_s": 5.7e-08, "cross_section_cm²": {"150 K": 7.2e-15, "450 K": 5.1e-15}, "its_activation_energy_near_300_K_eV": 0.0}}, "agreement_between_methods": {"the_level_lies": {"in the gap's lower half": "HSE06, DD-r²SCAN, HISS and r²SCAN"}, "the_lower_barrier_on_the_curves_is": {"the hole's": "HSE06, DD-r²SCAN, HISS and r²SCAN"}, "the_electron's_capture_is": {"inverted": "HSE06, DD-r²SCAN, HISS and r²SCAN"}, "the_hole's_capture_is": {"inverted": "HSE06, DD-r²SCAN, HISS and r²SCAN"}, "range_of_λ_among_the_hybrids_as_percent_of_its_mean": 15}, "atoms_in_HSE06": {"orbital_that_takes_the_carrier": "By Löwdin's projections at x = 0.5 and one k-point, which can make like atoms differ, it has 59% on N4 (mostly p), 8% on N9 (mostly p), 8% on N8 (mostly p) and 5% on Hf1 (mostly d), and 3% on the half of the atoms that is furthest from the defect.", "bonds_and_near_distances_that_change_most_Å_from_-1_to_-2": ["N4–Hf1 1.983 → 1.887", "N3–Hf1 2.641 → 2.717", "N4–Mg1 2.007 → 1.933", "Si1–N4 1.687 → 1.622", "Si1–N10 1.708 → 1.739", "N5–Hf1 1.984 → 2.010"], "columns": "atom | place at x = 0, in Å from the defect's middle | move to x = 1, in Å | moments at x = 0 and 1, in μB | Bader charges likewise", "nearest_atoms": ["Hf1 | -1.52 0.26 0.00 | -0.03 -0.02 0.00 | 0.03 0.00 | 2.46 2.42", "Mg1 | 1.52 -0.26 0.00 | -0.10 -0.06 0.00 | 0.01 0.00 | 1.69 1.69", "N1 | 2.21 -0.81 -1.69 | 0.00 0.01 0.00 | 0.01 0.00 | -2.38 -2.39", "N2 | 2.20 -0.82 1.68 | 0.00 0.01 0.00 | 0.01 0.00 | -2.38 -2.39", "N3 | 0.78 1.56 0.00 | 0.04 0.01 0.00 | 0.00 0.00 | -2.36 -2.37", "N4 | -0.23 -1.24 0.00 | -0.09 0.06 0.00 | 0.63 0.00 | -1.59 -2.07", "N5 | -1.78 1.22 1.72 | 0.04 -0.01 0.03 | 0.01 0.00 | -2.21 -2.25", "N6 | -1.78 1.22 -1.72 | 0.04 -0.01 -0.03 | 0.01 0.00 | -2.21 -2.24", "N7 | -3.21 -0.93 0.01 | -0.04 0.00 0.00 | 0.00 0.00 | -2.24 -2.25", "N8 | -0.36 -0.93 2.84 | 0.01 -0.01 0.12 | 0.07 0.00 | -2.34 -2.39", "N9 | -0.36 -0.93 -2.84 | 0.01 -0.01 -0.12 | 0.07 0.00 | -2.34 -2.39", "Si1 | -0.51 -2.90 0.01 | -0.02 0.12 0.00 | 0.05 0.00 | 3.20 3.19", "N10 | 1.06 -3.55 0.01 | -0.01 0.05 0.00 | 0.00 0.00 | -2.41 -2.41"]}, "curves_in_HSE06": {"columns": "x | Q in u½Å | the cell's energy in eV above its own minimum, of Hf_Si–Mg_Si(-1) | of Hf_Si–Mg_Si(-2). Brackets mark a point that the curve leaves out, as one charge's electrons are changing their state there or before it, and a dash one that wasn't obtained.", "points": ["-2.22 | -3.24 | 2.589 | 5.956", "-1.61 | -2.35 | 1.392 | 4.066", "-1.05 | -1.52 | 0.595 | 2.577", "-0.50 | -0.73 | 0.139 | 1.432", "0.00 | 0.00 | 0.000 | 0.653", "0.25 | 0.36 | 0.035 | 0.372", "0.50 | 0.73 | 0.139 | 0.168", "0.75 | 1.09 | 0.311 | 0.043", "1.00 | 1.46 | 0.547 | 0.000", "1.46 | 2.12 | (1.019) | 0.146", "1.92 | 2.79 | – | 0.610", "2.38 | 3.46 | – | 1.410", "2.85 | 4.15 | – | 2.612"]}, "host_crystal": {"primitive_cell_Å": ["0.0000 0.0000 -2.9061", "3.8027 -6.5865 0.0000", "-7.6055 0.0000 0.0000"], "supercell_matrix": [[0, 2, 1], [0, 1, -1], [-4, -1, 0]], "nearest_image_Å": 13.2, "means_over_directions_in_r²SCAN": {"optical_permittivity": 4.02, "static_permittivity": 7.75, "mean_longitudinal_optical_phonon_meV": 130}, "masses_of_one_band_and_valley_in_HSE06": {"electron": {"density_of_states": 0.71, "harmonic_mean": 0.47}, "hole": {"density_of_states": 1.0, "harmonic_mean": 0.96}}}, "run_times": ["HSE06 relaxation and search for lower electronic states in our DFT code, 3 runs (168 atoms): 19 to 22 s each on one H100.", "HSE06 in our DFT code: both charges' relaxations, the points of both curves, and the searches for lower electronic states (168 atoms): 128 s on one H100.", "HSE06 relaxation of the perfect supercell, and band edges in the primitive cell, in our DFT code (168 atoms): 27 s on one H200.", "HSE06 electron–phonon couplings with the band edges in our DFT code (168 atoms): 117 s on one H100.", "DD-r²SCAN in our DFT code: both charges' relaxations, the points of both curves, and the searches for lower electronic states (168 atoms): 194 s on one H100.", "DD-r²SCAN relaxation of the perfect supercell, and band edges in the primitive cell, in our DFT code (168 atoms): 17 s on one H200.", "HISS in our DFT code: both charges' relaxations, the points of both curves, and the searches for lower electronic states (168 atoms): 268 s on one H100.", "HISS relaxation of the perfect supercell, and band edges in the primitive cell, in our DFT code (168 atoms): 37 s on one H200.", "r²SCAN in our DFT code: both charges' relaxations, the points of both curves, and the searches for lower electronic states (168 atoms): 554 s on 32 vCPUs (AMD EPYC 9755).", "r²SCAN relaxation of the perfect supercell, and band edges in the primitive cell, in our DFT code (168 atoms): 12 s on 32 vCPUs (AMD EPYC)."]}